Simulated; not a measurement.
{"formula": "Ti2MoRu", "space_group": "P4/mmm", "property": "electric field gradients and quadrupole couplings", "method": {"name": "r²SCAN", "program": "dft", "known_error": "In our tests on 74 crystals, 83 quadrupole couplings of various elements lay typically 10% from the measured ones, and within 25% four times in five, though small ones can be far off."}, "notes": ["The gradients are for atoms at rest. Vzz is the tensor's principal value of largest size. A coupling is the size of eQVzz/h, for the isotope's tabulated quadrupole moment Q (Stone, IAEA, INDC(NDS)-0833, 2021)."], "caution": "Some of these results are doubtful; see the notes after them.", "values": {"sites": {"Ti": {"Vzz_1e21_V_per_m2": 0.16, "asymmetry": 0.0, "Vzz_axis": "along c", "isotope": "49Ti", "quadrupole_coupling_size_MHz": 0.966, "highest_NQR_line_MHz": 0.207}, "Mo": {"Vzz_1e21_V_per_m2": 2.36, "asymmetry": 0.0, "isotope": "95Mo", "quadrupole_coupling_size_MHz": 1.26, "highest_NQR_line_MHz": 0.377}, "Ru": {"Vzz_1e21_V_per_m2": -2.73, "asymmetry": 0.0, "isotope": "101Ru", "quadrupole_coupling_size_MHz": 30.4, "highest_NQR_line_MHz": 9.12}}}, "structure": {"cell": {"a": 3.09, "c": 6.301}, "sites": [["Ti", "2g", 0, 0, 0.2569], ["Mo", "1c", 0.5, 0.5, 0], ["Ru", "1d", 0.5, 0.5, 0.5]], "relaxed_in": "r²SCAN", "starting_structure": "a calculated one from the Alexandria database"}, "ground_state": {"method": "r²SCAN", "program": "dft", "energy_above_hull_meV_per_atom": 61, "magnetic_order": "none"}, "notes_on_the_results": {"notes": ["At Ti, a coarser mesh of k-points changes the gradient by 9%.", "At Mo and Ru, a coarser mesh of k-points may change the gradient by up to a quarter, or by 0.04 × 10²¹ V/m² where it is small."]}, "run_times": {"this_property": ["r²SCAN single point with electric field gradients (4 atoms, 16,224 k-points): 13 s on 16 vCPUs (AMD EPYC).", "r²SCAN single point with electric field gradients (4 atoms, 6,084 k-points): 21 s on 4 vCPUs (AMD EPYC).", "Together these used 4.9 vCPU-minutes."]}}